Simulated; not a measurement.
{"property": "binding energies and charge levels of a defect pair", "host": "zinc-blende GaAs", "formula": "GaAs", "space_group": "F-43m", "defect": "Cu on a site of Ga next to In on a site of Ga", "symbol": "Cu_Ga–In_Ga", "method": "The defects' values and the gaps are calculated by DFT, and not measured. The main ones are the hybrid HSE06's, with r²SCAN's beside them where those were obtained. The program is the DFT code (and for some runs version 0.2.0), a plane-wave PAW code, at 420 eV, with one mean-value k-point in each supercell. In every functional the cell is held at r²SCAN's lattice, and the host's sites and the distances between them are r²SCAN's. At each charge r²SCAN relaxed many starts in the small cell (sites, bonds made or broken, spins and random moves), and the best of those in the main cell. HSE06 then relaxed the best few at the charges that might be stable, with further starts where a carrier might settle on one atom. In the main cell the lowest states' energies add r²SCAN's change from that k-point to a 2×2×2 mesh. Charged cells have Kumagai and Oba's correction (Phys. Rev. B 89, 195205), by our own code, with the static permittivity. Band edges are the perfect crystal's in the same functional, a hybrid's from a coarse mesh plus r²SCAN's change to a fine one, and they aren't shifted to the measured gap. As a check of the size, r²SCAN's lowest structures were relaxed again in the large cell. There is no spin–orbit coupling, dispersion term or vibrational energy. Each run's spin is collinear and fixed. Open shells with no net spin were tried only on dangling bonds in a covalent crystal, or where some moments had turned over by themselves. Holes on separate anions were mostly tried only with parallel spins, so their net spin is undecided.", "known_error": "Against 60 measured levels of pairs, most of them in Si and none a deep one in an oxide, this method's HSE06 missed by 0.09 eV on average and by at most 0.42, so close levels or spins may be in the wrong order, and 14 of the 60 came out metastable or at or beyond a band's edge. Against 18 measured binding energies HSE06 missed by 0.21 eV on average and by at most 0.74, nearly always binding too strongly. Other functionals' values weren't checked against measurements. Levels in wide-gap oxides and nitrides are probably less sure, since they move with the share of exact exchange. The large cell moved about 95% of r²SCAN's levels and bindings by 0.09 eV or less, though it tends to move a layered host's further. Searching 61 defects again, with three times the random moves, found a lower state in HSE06 for 5 of them, by 0.2 to 0.5 eV, and at 7 of 183 stable charges.", "definitions": "The two parts are nearest neighbours of their kinds of site, and an interstitial lies beside its partner or on an atom beside it. A binding energy is the separate parts' energy less the pair's, so it's positive where they attract. At a fixed charge the parts share it in the cheapest way that their counted states allow, which may leave a hole (h⁺) or an electron (e⁻) to the crystal. At a given Fermi level each has its own stable charge, and electrons come and go at that level. A neutral defect is the lowest of its neutral state and its charged ones with their carriers given to the crystal, at the band's edge or self-trapped. Each charge has the lowest sites, shape and spin that were found for it, so a level may join states on unlike sites. Levels are thermodynamic. Stable charges, structures and unlabelled values are HSE06's. A level at or just beyond an edge is of a localised state, and may lie inside the real gap, above all where HSE06's is too narrow. Another functional's values are for the same charges, from its own valence band, and may lie outside its own gap. They're left out where no such state was obtained in it, or its lowest isn't counted. A state isn't counted if a carrier has over 30% of its weight spread on the far half of the atoms, so shallow, hydrogen-like levels are missing, and such a donor or acceptor shows as charged across the gap. Nor is one in which the host breaks down at an extreme charge, by joining its anions with more holes than the parts bring or by further atoms leaving their sites, though most that have a milder charge's shape do count, as do most pairs with v_O at +2. Such states weren't searched in full. A state's energy is its cell's less the perfect cell's, with its electrons exchanged at the valence band's top and no reservoir for its atoms. Its nearest atoms are in Å from its middle. An atom's moment is the spin in its share of the cell, which can be a neighbour's dangling bond's. A small v is a vacancy.", "notes_with_values_in_HSE06_unless_they_name_another_method": [], "band_gap_eV": {"HSE06": 1.35, "r2SCAN": 0.96}, "binding_energies": {"at_fixed_charge": [{"reaction": "Cu_Ga(0) + In_Ga(0) → Cu_Ga–In_Ga(0)", "binding_eV": {"HSE06": 0.04, "r2SCAN": 0.03, "r2SCAN_in_the_large_cell": 0.03}}, {"reaction": "Cu_Ga(-1) + In_Ga(0) → Cu_Ga–In_Ga(-1)", "binding_eV": {"HSE06": 0.06, "r2SCAN": 0.05, "r2SCAN_in_the_large_cell": 0.06}}, {"reaction": "Cu_Ga(-2) + In_Ga(0) → Cu_Ga–In_Ga(-2)", "binding_eV": {"HSE06": 0.01, "r2SCAN": 0.01, "r2SCAN_in_the_large_cell": 0.0}}], "by_fermi_level_in_HSE06": [{"fermi_level": "the valence band's top", "reaction": "Cu_Ga(0) + In_Ga(0) → Cu_Ga–In_Ga(0)", "binding_eV": {"HSE06": 0.04}}, {"fermi_level": "mid-gap", "reaction": "Cu_Ga(-2) + In_Ga(0) → Cu_Ga–In_Ga(-2)", "binding_eV": {"HSE06": 0.01}}, {"fermi_level": "the conduction band's bottom", "reaction": "Cu_Ga(-2) + In_Ga(0) → Cu_Ga–In_Ga(-2)", "binding_eV": {"HSE06": 0.01}}], "between_neutral_defects_in_HSE06": {"binding_eV": {"HSE06": 0.04}, "with_their_carriers_in_the_crystal": []}, "further_apart_in_r2SCAN": {"charge": -2, "about": "Some pairings beyond nearest neighbours, on the nearest pair's kinds of site, each relaxed once at its spin, with no search. A negative energy means that it's bound more strongly.", "pairings": [{"sites_apart_Å": 5.67, "energy_above_the_nearest_pair_eV": {"r2SCAN": -0.01}}]}}, "stable_charges_in_HSE06": [0, -1, -2], "charge_transition_levels": [{"transition": "(0/-1)", "above_valence_band_eV": {"HSE06": 0.16, "r2SCAN": 0.15, "r2SCAN_in_the_large_cell": 0.11}, "below_conduction_band_in_HSE06_eV": 1.19}, {"transition": "(-1/-2)", "above_valence_band_eV": {"HSE06": 0.54, "r2SCAN": 0.46, "r2SCAN_in_the_large_cell": 0.48}, "below_conduction_band_in_HSE06_eV": 0.81}], "parts_alone": {"Cu_Ga": {"stable_charges_in_HSE06": [0, -1, -2], "charge_transition_levels": [{"transition": "(0/-1)", "above_valence_band_eV": {"HSE06": 0.18, "r2SCAN": 0.16, "r2SCAN_in_the_large_cell": 0.14}, "below_conduction_band_in_HSE06_eV": 1.17}, {"transition": "(-1/-2)", "above_valence_band_eV": {"HSE06": 0.49, "r2SCAN": 0.42, "r2SCAN_in_the_large_cell": 0.42}, "below_conduction_band_in_HSE06_eV": 0.86}]}, "In_Ga": {"stable_charges_in_HSE06": [0], "charge_transition_levels": []}}, "states": [{"method": "HSE06, with r²SCAN's change to the finer mesh in its energy", "charge": 0, "stable_for_fermi_levels_eV": [0.0, 0.16], "net_spin_μB": 2, "structure": "One In lies on a 4-fold site of Ga, with 4 As at 2.59 to 2.60 Å. One Cu lies on a 4-fold site of Ga, with 4 As at 2.34 to 2.41 Å. Those two atoms are 3.94 Å apart. Its largest moments, in μB, are 0.29 on Cu, 0.24 on As, 0.18 on As and 0.18 on As.", "energy_eV": {"HSE06": -4656.231}, "of_which_Kumagai_Oba_correction_eV": 0, "nearest_atoms": ["In -1.39 0.03 -1.39", "Cu 1.39 -0.03 1.39", "As 0.13 1.48 0.12", "As 2.79 -1.43 0.05", "As 0.05 -1.43 2.79", "As 2.79 1.36 2.79", "As -2.90 -1.51 0.06", "As 0.06 -1.51 -2.90", "As -2.92 1.47 -2.92"]}, {"method": "HSE06, with r²SCAN's change to the finer mesh in its energy", "charge": -1, "stable_for_fermi_levels_eV": [0.16, 0.54], "net_spin_μB": 1, "structure": "One In lies on a 4-fold site of Ga, with 4 As at 2.59 to 2.61 Å. One Cu lies on a 4-fold site of Ga, with 4 As at 2.36 to 2.41 Å. Those two atoms are 3.91 Å apart. Its largest moments, in μB, are 0.24 on As and 0.23 on Cu.", "energy_eV": {"HSE06": -4656.075}, "of_which_Kumagai_Oba_correction_eV": 0.076, "nearest_atoms": ["In -1.38 0.04 -1.38", "Cu 1.38 -0.04 1.38", "As 0.13 1.51 0.13", "As 2.80 -1.37 0.02", "As 0.02 -1.37 2.80", "As 2.75 1.39 2.76", "As 0.06 -1.49 -2.91", "As -2.91 -1.49 0.06", "As -2.92 1.48 -2.92"]}, {"method": "HSE06, with r²SCAN's change to the finer mesh in its energy", "charge": -2, "stable_for_fermi_levels_eV": [0.54, 1.35], "net_spin_μB": 0, "structure": "One Cu lies on a 4-fold site of Ga, with 4 As at 2.36 Å. One In lies on a 4-fold site of Ga, with 4 As at 2.56 to 2.61 Å. Those two atoms are 3.99 Å apart.", "energy_eV": {"HSE06": -4655.533}, "of_which_Kumagai_Oba_correction_eV": 0.31, "nearest_atoms": ["Cu 1.41 -1.41 0.04", "In -1.41 1.41 -0.04", "As 2.76 -2.76 -1.36", "As 0.00 -2.74 1.39", "As 2.74 0.00 1.39", "As 0.10 -0.10 -1.43", "As -2.95 2.95 -1.47", "As -2.93 -0.04 1.51", "As 0.04 2.93 1.51"]}], "search": {"charges_tried": [-4, -3, -2, -1, 0, 1, 2, 3, 4], "r2SCAN_relaxations_in_the_small_cell": 274, "r2SCAN_relaxations_in_the_main_cell": 14, "HSE06_relaxations": 6}, "host_crystal": {"lattice": "relaxed in r²SCAN", "primitive_cell_Å": ["2.8335 -2.8335 0.0000", "-2.8335 0.0000 -2.8333", "2.8335 2.8335 0.0000"], "atoms_Å": ["Ga 0.0000 0.0000 0.0000", "As 1.4167 -1.4167 -1.4167"], "static_permittivity_in_r2SCAN_xx_yy_zz": [13.6, 13.6, 13.6], "supercells": {"small": {"atoms": 64, "nearest_image_Å": 11.3}, "main": {"atoms": 216, "nearest_image_Å": 17.0, "matrix": [[3, 6, 3], [3, 0, 3], [3, 0, -3]], "k_point": [0.23, -0.23, -0.25]}, "large": {"atoms": 440, "nearest_image_Å": 23.7}}}, "run_times": ["search of many r²SCAN relaxations, four at a time, in the small cell, 12 runs (64 atoms): 816 to 2,037 s each on 16 vCPUs (AMD EPYC).", "r²SCAN relaxation, in the main cell: 72 s on 32 vCPUs (AMD EPYC).", "r²SCAN relaxation, in the main cell, 15 runs: 7 to 14 s each on one H100.", "HSE06 band edges, in the primitive cell (2 atoms): 15 s on 32 vCPUs (AMD EPYC).", "r²SCAN band edges, in the primitive cell, 2 runs (2 atoms): 6 to 25 s each on 32 vCPUs (AMD EPYC).", "HSE06 relaxation, in the main cell, 7 runs: 16 to 168 s each on one H100.", "r²SCAN single point, in the main cell on 2×2×2 k-points: 273 s on 32 vCPUs (AMD EPYC).", "r²SCAN single point, in the main cell on 2×2×2 k-points, 14 runs: 10 to 22 s each on one H100.", "r²SCAN single point, in the main cell, 6 runs: 5 to 9 s each on one H100.", "r²SCAN relaxation, in the large cell, 5 runs: 14 to 63 s each on one H100."]}